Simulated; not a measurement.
{"formula": "La3Pd5", "space_group": "Cmcm", "property": "relaxed structure and formation energy", "method": {"name": "r²SCAN", "program": "dft", "known_error": "On alloys and other crystals with few anions or none in our tests, it missed measured formation enthalpies by 0.05 eV per atom and volumes by 1.5% on average. Its competing phases and elements may have used any of our builds. Put on one zero, their energies agreed within 0.13 meV per atom in nine of ten, but about one magnetic run in fifty ended in another state."}, "notes": ["A learned potential took the relaxation's first steps, and DFT finished it. No distortion of lower symmetry was looked for, except any that an order of spins or orbitals brings, so the crystal may be unstable against one.", "The hull is built from a list of measured and predicted phases of these elements, in the same method. Most of those were relaxed by a learned potential and then loosely by DFT, which in a few left the potential's cell as it was.", "In our tests the cohesive energies of 22 transition metals missed by 0.4 eV per atom on average, and a compound carries its elements' errors in proportion.", "The states at the Fermi level are averaged over about 0.1 eV.", "A label such as La1 counts that element's sites, in the structure's order."], "values": {"formation_energy_eV_per_atom": -0.84, "energy_above_hull_meV_per_atom": 40, "cohesive_energy_eV_per_atom": 4.88, "band_gap_eV": 0.0, "states_at_fermi_level_per_eV_per_atom": 0.45, "unenhanced_sommerfeld_coefficient_mJ_per_K2_per_mol_of_atoms": 1.06, "density_g_per_cm3": 8.9, "volume_Å3_per_atom": 22.12, "magnetic_order": "none", "dimensions_of_bonding": 3, "is_polar": false, "nearest_neighbours_Å": {"Pd–Pd": 2.77, "La–Pd": 2.88}, "neighbours": {"La1": "9 Pd at 2.88 to 3.28 Å and 4 La at 3.93 Å", "La2": "10 Pd at 3.07 to 3.33 Å and 5 La (1 at 3.76, 2 at 3.82 and 2 at 3.93 Å)", "Pd1": "6 Pd (2 at 2.77, 2 at 2.86 and 2 at 3.23 Å) and 5 La (1 at 3.03 and 4 at 3.17 Å)", "Pd2": "4 Pd (2 at 2.86 and 2 at 2.88 Å) and 6 La at 3.04 to 3.17 Å", "Pd3": "4 Pd (1 at 2.77, 2 at 2.88 and 1 at 3.23 Å) and 6 La at 2.88 to 3.33 Å"}, "lowest_mixture_of_other_formulas": [{"formula": "LaPd2", "space_group": "Cmcm", "share_of_atoms": 0.562, "formation_energy_eV_per_atom": -0.837, "structure_is_from": "Alexandria"}, {"formula": "La3Pd4", "space_group": "R-3", "share_of_atoms": 0.438, "formation_energy_eV_per_atom": -0.856, "structure_is_from": "the Materials Project"}], "energy_above_that_mixture_meV_per_atom": 6}, "structure": {"cell": {"a": 9.429, "b": 7.399, "c": 10.145}, "sites": [["La", "4c", 0, 0.1331, 0.25], ["La", "8e", 0.3005, 0, 0], ["Pd", "4c", 0, 0.5428, 0.25], ["Pd", "8f", 0, 0.1782, 0.5549], ["Pd", "8g", 0.2204, 0.7906, 0.25]], "relaxed_in": "r²SCAN", "before_relaxation": {"source": "a calculated one from the Alexandria database", "space_group": "Cmcm", "cell": {"a": 9.466, "b": 7.405, "c": 10.215}, "sites": [["La", "4c", 0, 0.1302, 0.25], ["La", "8e", 0.3001, 0, 0], ["Pd", "4c", 0, 0.5389, 0.25], ["Pd", "8f", 0, 0.1804, 0.5526], ["Pd", "8g", 0.2211, 0.7913, 0.25]]}}, "notes_on_the_results": {"notes": ["The formation energy is relative to double hcp La and fcc Pd (ferromagnetic in r²SCAN, unlike the real metal; the moments lower that metal by about 10 meV per Pd atom).", "The crystal lies 40 meV per atom above another structure of this formula, one built by analogy with a form of La₃Ge₅, in space group Fdd2. That structure has a formation energy of −0.879 eV per atom and 22.6 Å³ per atom, and is listed with 16 atoms in its primitive cell. On its own mesh of k-points, that structure's gap is zero in r²SCAN.", "No lower state came from starting with parallel spins."]}, "run_times": {"relaxation_and_ground_state": ["The learned potential PET-MAD, first guess at the structure, which DFT may not use (16 atoms): 15 s on 4 vCPUs (AMD EPYC).", "r²SCAN single point, 2 runs (16 atoms): 10 s (96 k-points, light settings) and 14 s (32 k-points, spin-polarised) on 4 vCPUs (AMD EPYC).", "r²SCAN single point, 3 runs (16 atoms): from 7 s (96 k-points, spin-polarised, light settings) to 23 s (288 k-points) on 16 vCPUs, summing to 41 s.", "r²SCAN relaxation (16 atoms, 144 k-points, 5 steps): 12 s on 16 vCPUs (AMD EPYC).", "r²SCAN single point with band energies (16 atoms, 144 k-points, bands at 147 k-points): 17 s on 16 vCPUs (AMD EPYC).", "Together these used 21 vCPU-minutes."]}}